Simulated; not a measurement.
{"formula": "Ru2O5", "space_group": "C2/m", "property": "magnetocrystalline anisotropy and orbital moments", "method": {"name": "r²SCAN with spin–orbit coupling, in the projected form, by second variation", "program": "dft", "known_error": "On insulators with first-row d³ or high-spin d⁵ ions in our tests, it missed the measured anisotropy by up to 0.35 meV per magnetic atom. On eight of those in the DFT code, second variation missed by up to 0.13 meV, which was half of that crystal's measured value, and gave the wrong sign for one with a tiny anisotropy. r²SCAN has no unique form for spins that can tilt. On 60 random magnets with small cells, in the DFT code but with older PAW data and coarser k-meshes, the spin–orbit part in its multicollinear form, which we trust less, differed from the projected form's by a median of 21%, and had the other sign for 6. In the projected form, second variation came within 10% of self-consistent runs for 56 of the 58 of those that had both."}, "notes": ["These values belong to the calculated collinear order, which may well not be the real one, and another order would have others.", "With 4d and 5d ions we have set three insulators against measurements, whose sizes are uncertain by a factor of two or three. For SrRu₂O₆ and NaOsO₃ r²SCAN gave the measured easy axis, but a smaller size, by up to about five times, or fifteen with canting left out. For (NH₄)₂ReF₆, with rubidium standing in for its ammonium, it gave about twice the size that a powder's susceptibility suggests, and the other sign.", "The anisotropy is for 0 K, and includes the dipolar energy. We haven't tested the orbital moments against measurements.", "An element's sites are numbered as they come in the structure.", "The remaining notes are on the crystal's structure and ground state.", "r²SCAN can choose the wrong magnetic order, or give one to a crystal that really has none."], "caution": "The crystal's structure or ground state is in some doubt; see the notes after the results.", "structure": {"cell": {"a": 9.386, "b": 3.858, "c": 6.118, "beta": 128.14}, "sites": [["Ru", "4i", 0.087, 0, 0.8009], ["O", "2a", 0, 0, 0], ["O", "4i", 0.141, 0, 0.5435], ["O", "4i", 0.3558, 0, 0.1358]], "relaxed_in": "r²SCAN", "starting_structure": "a calculated one from the Open Quantum Materials Database"}, "values": {"anisotropy_constant_MJ_per_m3": 2.56, "anisotropy_energy_meV_per_magnetic_atom": 0.7, "easy_axis": "[1 0 0.27]", "hard_axis": "[0.32 0 1]", "direction_is_clear_of_the_known_error": true, "orbital_moments_μB": {"spins along [1 0 0.27]": {"Ru": -0.008, "O3": 0.006, "O2": 0.008}, "spins along b": {"Ru": -0.007, "O3": -0.004, "O2": 0.002}}}, "ground_state": {"method": "r²SCAN", "program": "dft", "energy_above_hull_meV_per_atom": 91, "magnetic_order": "antiferromagnetic"}, "notes_on_the_results": {"notes": ["In the calculated order, spins are opposed in all of the Ru–Ru pairs at 2.97 Å and in all at 3.13 Å. The real crystal's pattern can be another.", "Spin–orbit coupling is added to the collinear state by second variation. In r²SCAN the spin moments within atomic spheres are Ru ±1.05, O3 ±0.07, O2 ±0.21 μB. Without spin–orbit coupling, and on a rough k-mesh, the gap is about 0.6 eV.", "The easiest direction is [1 0 0.27]. Spins along b cost 0.70 meV per magnetic atom more, and along [0.32 0 1], the hardest, 1.44. The barrier between the first two is K = 2.56 MJ/m³, to within about 0.08 from the k-points and their smearing.", "In meV per magnetic atom, the energy along b less that along [1 0 0.27] is made of +0.71 from spin–orbit coupling in second variation and −0.01 from the dipolar fields between the atoms (without a sample's shape). Half the change in each element's spin–orbit energy is Ru +0.75, O +0.00. That splits what two elements cause together equally between them, and would add up to the first part if second order were exact.", "Orbital moments are means over a site's atoms, projected on orthogonalised (Löwdin) atomic orbitals, in second variation, and positive where parallel to the atom's spin.", "The dipolar part is summed over the spin density of the run without spin–orbit coupling. It leaves out each atom's field on itself, taking an atom to be all the points that lie nearest to it.", "In its projected form, r²SCAN sees the spin density only along the direction that is being tested, so a tilt of the spins away from that direction has no exchange field.", "The finest k-mesh has 5,292 points, with a smearing of 0.05 eV. The directions are compared by their free energies at that smearing. The PAW data and the cutoff, of 594 eV, are the defaults of the DFT code.", "The remaining notes are on the crystal's structure and ground state.", "The crystal's relaxation began in space group P-1 with 7 atoms in the primitive cell, and ended within 0.03 Å of the higher symmetry of space group C2/m.", "The crystal lies 91 meV per atom above another structure of this formula, one from Alexandria in space group C2/c.", "Without a U, the gap in r²SCAN of a compound with moments on an open d shell can be several times too narrow.", "The ground state leaves out spin–orbit coupling, which is strong on Ru, and can change or remove the moments, and with them the order and any gap."]}, "run_times": {"this_property": ["r²SCAN single point (7 atoms, 196 k-points, spin-polarised): 19 s on 4 vCPUs (Intel Xeon).", "NumPy and SciPy, dipolar sum over the spin density: 4 s on 4 vCPUs (Intel Xeon).", "r²SCAN single point with force-theorem magnetic anisotropy, continued from the converged state, 2 runs (7 atoms, 196 k-points, spin-polarised): 1.9 min (1,568-point k-mesh for the non-self-consistent bands) and 4.9 min (5,292-point k-mesh for the non-self-consistent bands) on 4 vCPUs (Intel Xeon).", "Together these used 29 vCPU-minutes."]}}